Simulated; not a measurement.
{"formula": "Ba2MnV2O8(OH)", "space_group": "P2_1/m", "property": "electric field gradients and quadrupole couplings", "method": {"name": "r²SCAN+U (U = 1.7 eV on Mn and 1 eV on V)", "program": "dft", "known_error": "In our tests on 74 crystals, none a known magnet or with a U, 83 quadrupole couplings lay typically 10% from the measured ones, but small ones can be far off, and in four salts with nearly degenerate d orbitals Fe's Mössbauer splittings were mostly 1.6 to 3 times too large."}, "notes": ["The gradients are for atoms at rest. Vzz is the tensor's principal value of largest size. A coupling is the size of eQVzz/h, for the isotope's tabulated quadrupole moment Q (Stone, IAEA, INDC(NDS)-0833, 2021). A site's number counts its element's sites in the structure's order.", "The gradients are those of the magnetic state, whose order, uneven filling of the orbitals or slight distortion can give a site a gradient or an asymmetry that the structure's symmetry forbids. Where it makes a site's atoms differ, the largest is given. An NQR line leaves out the hyperfine field of that order, which would split it.", "Our tests had no ²H. Where water or a CH₃, NH₃ or NH₄ group turns, a measured coupling is an average, and can be far smaller.", "The remaining notes are on the crystal's structure and ground state.", "In our tests on oxides, the gap in r²SCAN with a U missed measured ones by 0.5 eV on average, and was about as often too wide as too narrow.", "r²SCAN+U can choose the wrong magnetic order, or give one to a crystal that really has none."], "caution": "Some of these results are doubtful; see the notes after them.", "structure": {"cell": {"a": 7.884, "b": 6.213, "c": 9.057, "beta": 112.2}, "sites": [["Ba", "2e", 0.2661, 0.25, 0.7584], ["Ba", "2e", 0.6764, 0.25, 0.5895], ["Mn", "2a", 0, 0, 0], ["V", "2e", 0.0489, 0.25, 0.3311], ["V", "2e", 0.4487, 0.25, 0.1736], ["O", "2e", 0.2142, 0.25, 0.0504], ["O", "2e", 0.2686, 0.25, 0.4528], ["O", "2e", 0.5699, 0.25, 0.054], ["O", "2e", 0.8368, 0.25, 0.9389], ["O", "2e", 0.9273, 0.25, 0.4469], ["O", "4f", 0.0059, 0.0132, 0.2145], ["O", "4f", 0.4947, 0.5307, 0.7048], ["H", "2e", 0.7422, 0.25, 0.9877]], "relaxed_in": "r²SCAN+U (U = 1.7 eV on Mn and 1 eV on V)", "starting_structure": "a measured one from the Crystallography Open Database"}, "values": {"sites": {"Ba1": {"Vzz_1e21_V_per_m2": -15.1, "asymmetry": 0.23, "isotope": "137Ba", "quadrupole_coupling_size_MHz": 86.4, "highest_NQR_line_MHz": 43.6}, "Ba2": {"Vzz_1e21_V_per_m2": -6.07, "asymmetry": 0.55, "isotope": "137Ba", "quadrupole_coupling_size_MHz": 34.6, "highest_NQR_line_MHz": 18.2}, "Mn": {"Vzz_1e21_V_per_m2": -3.9, "asymmetry": 0.37, "isotope": "55Mn", "quadrupole_coupling_size_MHz": 31.1, "highest_NQR_line_MHz": 9.1}, "V1": {"Vzz_1e21_V_per_m2": -1.37, "asymmetry": 0.4, "Vzz_axis": "at 29° to its shortest bond (to O)", "isotope": "51V", "quadrupole_coupling_size_MHz": 1.72, "highest_NQR_line_MHz": 0.362}, "V2": {"Vzz_1e21_V_per_m2": -1.42, "asymmetry": 0.02, "Vzz_axis": "at 43° to its shortest bond (to O)", "isotope": "51V", "quadrupole_coupling_size_MHz": 1.78, "highest_NQR_line_MHz": 0.381}, "O1": {"Vzz_1e21_V_per_m2": -2.74, "asymmetry": 0.9, "isotope": "17O", "quadrupole_coupling_size_MHz": 1.7, "highest_NQR_line_MHz": 0.456}, "O2": {"Vzz_1e21_V_per_m2": -2.33, "asymmetry": 0.03, "isotope": "17O", "quadrupole_coupling_size_MHz": 1.44, "highest_NQR_line_MHz": 0.433}, "O3": {"Vzz_1e21_V_per_m2": 1.81, "asymmetry": 0.67, "isotope": "17O", "quadrupole_coupling_size_MHz": 1.12, "highest_NQR_line_MHz": 0.312}, "O4": {"Vzz_1e21_V_per_m2": -8.26, "asymmetry": 0.91, "isotope": "17O", "quadrupole_coupling_size_MHz": 5.11, "highest_NQR_line_MHz": 1.37}, "O5": {"Vzz_1e21_V_per_m2": -1.6, "asymmetry": 0.41, "isotope": "17O", "quadrupole_coupling_size_MHz": 0.992, "highest_NQR_line_MHz": 0.289}, "O6": {"Vzz_1e21_V_per_m2": 5.2, "asymmetry": 0.51, "isotope": "17O", "quadrupole_coupling_size_MHz": 3.22, "highest_NQR_line_MHz": 0.924}, "O7": {"Vzz_1e21_V_per_m2": 1.69, "asymmetry": 0.94, "isotope": "17O", "quadrupole_coupling_size_MHz": 1.05, "highest_NQR_line_MHz": 0.279}, "H": {"Vzz_1e21_V_per_m2": 2.77, "asymmetry": 0.05, "isotope": "2H", "quadrupole_coupling_size_MHz": 0.192, "highest_NQR_line_MHz": 0.146}}}, "ground_state": {"method": "r²SCAN+U", "program": "dft", "energy_above_hull_meV_per_atom": 0, "magnetic_order": "ferromagnetic", "kind_of_order_is_decided_in_this_method": false}, "notes_on_the_results": {"notes": ["By Löwdin's projections, V1's d orbitals hold 3.27 electrons, and dxy + dx²−y² − (dxz + dyz)/2 − dz² is −0.13, with z along the axis of Vzz; V2's d orbitals hold 3.27 electrons, and dxy + dx²−y² − (dxz + dyz)/2 − dz² is −0.03, with z along the axis of Vzz. These counts move charge from anions to cations, so they compare only between sites with like neighbours, and to about 0.03 electron. A positive imbalance makes Vzz more positive, but uneven p orbitals, which aren't counted, often outweigh it.", "Where the asymmetry is near 1, Vzz's sign and axis say little.", "The remaining notes are on the crystal's structure and ground state.", "The magnetic order is undecided, since the lowest states are too close to rank with confidence.", "The electrons with a U may settle in several states, and this is the lowest that a search found in this cell."]}, "run_times": {"this_property": ["r²SCAN+U single point with electric field gradients (30 atoms, 100 k-points, spin-polarised): 45 s on 16 vCPUs (AMD EPYC).", "r²SCAN+U single point (30 atoms, 100 k-points, spin-polarised): 61 s on 16 vCPUs (AMD EPYC).", "Together these used 28 vCPU-minutes."]}}